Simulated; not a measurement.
{"formula": "Pu2TeF4", "space_group": "R-3m", "property": "magnetic ground state among collinear orders", "method": {"name": "r²SCAN+U (U = 1 eV on Pu)", "program": "dft", "known_error": "Our tests don't give its error for the magnetic order of a compound of Np or Pu, and it can choose the wrong order, or give one to a crystal that really has none."}, "notes": ["The moments are spins alone, and a site's is that within a sphere whose radius is about 0.4 of its atom's shortest bond.", "The values with spin–orbit coupling rest on a further run, with no atom moved and the spins started along c. All the others leave it out. A small change in an actinide's spin doesn't show that the coupling matters little.", "The moments on plutonium are the spins alone, without the orbital moment, which opposes the spin and is usually as large or larger. The real moments on plutonium, and their order, may be quite different, or they may vanish. With five 5f electrons plutonium's real moment is about 1 μB at most, and with six it is zero, so a larger spin here doesn't mean a larger real moment."], "caution": "Some of these results are doubtful; see the notes after them.", "structure": {"cell": {"a": 4.168, "c": 24.002}, "sites": [["Pu", "6c", 0, 0, 0.2386], ["Te", "3a", 0, 0, 0], ["F", "6c", 0, 0, 0.1398], ["F", "6c", 0, 0, 0.4364]], "relaxed_in": "r²SCAN+U (U = 1 eV on Pu)", "starting_structure": "a calculated one from the Alexandria database"}, "values": {"magnetic_order": "antiferromagnetic", "kind_of_order_is_decided_in_this_method": false, "net_moment_μB_per_formula_unit": 0.0, "site_moments_μB": {"Pu": [4.47, -4.47]}, "with_spin_orbit": {"sizes_of_spin_moments_μB": {"Pu": 4.31}}, "without_it_on_the_same_k_points": {"sizes_of_spin_moments_μB": {"Pu": 4.47}}, "list_of_orders": [{"order": "the ground state's order (spins opposed in none of the Pu–Pu pairs at 4.17 Å, none at 4.21 Å, all at 5.14 Å and all at 6.62 Å)", "energy_meV_per_magnetic_atom": -0.8}, {"order": "spins opposed in none of the Pu–Pu pairs at 4.17 Å, all at 4.21 Å, all at 5.14 Å and all at 6.62 Å", "energy_meV_per_magnetic_atom": -0.2}, {"order": "parallel spins", "energy_meV_per_magnetic_atom": 0}, {"order": "spins opposed in none of the Pu–Pu pairs at 4.17 Å, all at 4.21 Å, none at 5.14 Å and none at 6.62 Å", "energy_meV_per_magnetic_atom": 0.6}]}, "ground_state": {"method": "r²SCAN+U", "program": "dft", "energy_above_hull_meV_per_atom": 8}, "notes_on_the_results": {"notes": ["By their coarse meshes of k-points, the list's energies can be several meV off.", "The magnetic order is undecided, since the lowest states are too close to rank with confidence. One of them has a net moment of 10.0 μB per formula unit, and the values are for another. Spins are parallel out to 4.21 Å, and opposed in all of the Pu–Pu pairs at 5.14 Å and in none at 5.92 Å. The spins form (001) layers 3.5 to 4.5 Å apart, two up and two down. The pairs that Te bridges at over 140° are Pu–Te–Pu at 6.62 Å (180°), all opposed.", "This is the lowest state found from eight collinear starts. The list's distances and energies, per Pu, are from rougher runs with fewer k-points, on the structure relaxed from parallel spins. With the full k-points, and relaxed only where that promised a gain, this state lies 0.8 meV per Pu below parallel spins. Relaxing this order promised next to no gain, so its structure is the one to which the parallel start relaxed. The gap depends on the order: in r²SCAN+U and on the same k-points, another state, with a net moment of 10.0 μB per formula unit, has a gap that is 0.38 eV narrower. The list leaves out further states, from +1.2 up.", "The electrons with a U may settle in several states, and this is the lowest that a search found in this cell. A run that starts from free atoms' orbitals, with high parallel spins, ends instead in a metal. That lies 90 meV per atom above the lowest state that a search of the orbitals finds, with both on a starting guess that a learned potential had relaxed and DFT hadn't."]}}